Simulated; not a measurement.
{"formula": "Ce(IO3)4", "space_group": "P4_2/n", "property": "refractive index and optical absorption", "method": {"name": "r²SCAN+rVV10 by independent particles, moved to HSE06's gap, without excitons, local fields, phonons or spin–orbit coupling", "program": "dft", "known_error": "In our tests on 54 crystals with direct gaps over 1.2 eV, it missed the refractive index measured below the gap by 3% on average, while Abbe numbers were about a quarter too high, and absorption near the edge was often only half the measured."}, "notes": ["The onsets share the error of HSE06's gap. In our three tests on gaps that end in an empty f level, HSE06 without spin–orbit coupling lay 0 to 1.1 eV above the measured optical gap.", "The remaining notes are on the crystal's structure and ground state.", "The gap in r²SCAN+rVV10 is typically 20 to 30% too narrow, by our tests.", "With spin–orbit coupling a gap in r²SCAN+rVV10 is usually too narrow, so it needn't be nearer the real one than the gap without."], "caution": "Some of these results are doubtful; see the notes after them.", "values": {"refractive_index_at_long_wavelengths": 2.13, "electronic_permittivity": 4.53, "refractive_index_at_589_nm": 2.23, "refractive_index_at_589_nm_by_polarisation": {"across c": 2.18, "along c": 2.31}, "birefringence_at_long_wavelengths": 0.099, "birefringence_at_589_nm": 0.125, "abbe_number": 13, "onset_of_direct_absorption_at_1_per_μm_eV": 3.2, "onset_above_band_gap_eV": 0.06, "onset_of_direct_absorption_at_10_per_μm_eV": 3.33, "direct_absorption_at_589_nm_per_μm": 0, "efficiency_of_an_ideal_solar_cell_0.5_μm_thick_by_direct_absorption_percent": 2.8}, "structure": {"origin_choice": 2, "cell": {"a": 9.792, "c": 5.312}, "sites": [["Ce", "2a", 0.25, 0.25, 0.25], ["I", "8g", 0.0287, 0.7483, 0.2159], ["O", "8g", 0.055, 0.3357, 0.0486], ["O", "8g", 0.0926, 0.3255, 0.557], ["O", "8g", 0.1262, 0.8357, 0.7529]], "relaxed_in": "r²SCAN+rVV10", "starting_structure": "a measured one from the Crystallography Open Database"}, "ground_state": {"method": "r²SCAN+rVV10", "program": "dft", "energy_above_hull_meV_per_atom": 0, "magnetic_order": "none"}, "notes_on_the_results": {"notes": ["Every transition is moved up by 1.25 eV, which makes the least direct gap 3.13 eV, as in HSE06. That is also its band gap.", "The transition across r²SCAN+rVV10's least direct gap, at Γ, is forbidden or nearly so: its Kane energy 2|p|²/m is under 0.01 eV. The first transition at that point whose mean Kane energy is 1 eV or more lies 2.19 eV higher.", "The polarisations' onsets lie close together: their spread, from where one reaches 1 per μm to where all do, is 0.02 eV.", "Up to 10 eV, the mean ε₂, smoothed by 0.1 eV, has peaks of 2.8 at 3.5 eV and 5.6 at 7.5 eV.", "Sunlight (AM1.5G) offers 1.2 mA/cm² above the band gap of 3.13 eV, of which a film 500 nm thick on a mirror, with no reflection at its front, absorbs 1.1. With only the radiative loss of a perfect absorber with that gap, a film's efficiency would be 2.8%.", "Local fields would lower the index and the absorption most for light polarised perpendicular to its chains. If p, d or f levels of I form a band edge, spin–orbit coupling mixes them, which can brighten a weak or forbidden transition, though not one that parity forbids. r²SCAN+rVV10 misplaces the f levels of Ce, so the transitions from or to them are unreliable.", "Spin–orbit coupling, which is left out, narrows the least direct gap by 0.13 eV, and may move the onsets by as much.", "The remaining notes are on the crystal's structure and ground state.", "The ground state's band edges weren't searched for again with spin–orbit coupling, so its gap with that may be too wide."]}, "run_times": {"this_property": ["HSE06 single point with band energies (34 atoms, 45 k-points, bands at 7 k-points): 4.9 min on 32 vCPUs (AMD EPYC).", "r²SCAN+rVV10 single point with independent-particle optics (34 atoms, 32 k-points, 283 bands, k·p interpolation between the k-points): 51 s on 16 vCPUs (AMD EPYC).", "r²SCAN+rVV10 single point with independent-particle optics (34 atoms, 32 k-points, 1 k-point for the optics, 74 empty bands): 28 s on 16 vCPUs (AMD EPYC).", "Together these used 3.0 vCPU-hours."]}}